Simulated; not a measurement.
{"formula": "CePtAl4Ge2", "space_group": "R-3m", "property": "orbital make-up of the electronic states", "method": {"name": "r²SCAN, with Löwdin's projections of the states", "program": "our DFT code", "known_error": "In our tests on 61 crystals, our DFT code and VASP agreed within 0.05 eV on a centre and 1 point on a share nine times in ten, but another choice of orbitals often changes a share by 10 to 60% of itself, and typically moves a centre by 0.1 eV, or by 0.3 for an early metal's d and 0.7 for a metal's p."}, "notes": ["Our DFT code projects the states on free atoms' orbitals, made orthogonal by Löwdin's method, and our own script averages over energy, so counts and shares are approximate.", "A shell's centre is the mean energy of the middle 80% of its filled states, over all its element's atoms, and its marks are the means around their 10% and 90% points. Its count includes its share of the bonds, so a formally empty shell has one too.", "Energies are from the Fermi level, and states are counted down to −12 eV, or −17 for Ce 5d, Al 3p, Ge 4s and Ge 4p. A shell may have gaps between its marks, so its centre is a mean and needn't be a level. Weight in a distant band can pull a mark far out, and the centre too.", "Densities of states are of both spins, and are converged to about 5%, except beside narrow peaks and in dips. Those at the Fermi level are averaged over about 0.1 eV, so beside a steep edge they take in its tail.", "The rest of the states lies in shells that aren't named, such as most elements' outer s, or in no orbital, as between the atoms. Most metals' empty p shells aren't projected on, so their neighbours' counts and shares take in part of that weight.", "The d shell of Ce is wide enough to take in part of the neighbours' states, so its weight in the filled states and at the Fermi level can be too high.", "These states are calculated without spin–orbit coupling, which would split Ce 4f and Pt 5d.", "The remaining notes are on the crystal's structure and ground state.", "r²SCAN leaves the 4f electron of trivalent Ce at the Fermi level, which can make an insulator a metal. A partly filled 4f shell has several states in r²SCAN, and a calculation can end in one that is up to 0.1 eV per atom above the lowest.", "r²SCAN can give a metal moments that are too large, or that the real one lacks, and can choose the wrong order."], "caution": "The crystal's structure or ground state is in some doubt; see the notes after the results.", "values": {"filled_shells": {"Ce 5d": {"electrons_per_atom": 2.0, "centre_eV": -2.77, "lower_mark_eV": -7.8, "upper_mark_eV": -0.8}, "Ce 4f": {"electrons_per_atom": 1.2, "centre_eV": -0.25, "lower_mark_eV": -1.4, "upper_mark_eV": -0.1}, "Pt 5d": {"electrons_per_atom": 9.0, "centre_eV": -4.71, "lower_mark_eV": -6.0, "upper_mark_eV": -2.9}, "Al 3p": {"electrons_per_atom": 2.0, "centre_eV": -4.08, "lower_mark_eV": -9.1, "upper_mark_eV": -0.9}, "Ge 4s": {"electrons_per_atom": 1.3, "centre_eV": -8.77, "lower_mark_eV": -10.3, "upper_mark_eV": -4.7}, "Ge 4p": {"electrons_per_atom": 3.1, "centre_eV": -2.78, "lower_mark_eV": -5.7, "upper_mark_eV": -1.0}}, "states_at_the_fermi_level_per_eV_per_atom": 0.26, "mean_states_per_eV_per_atom_in_ranges_from_the_fermi_level": {"−1.5 to 0 eV": 0.39, "−0.3 to 0 eV": 0.57, "0 to 0.3 eV": 0.21, "0 to 1.5 eV": 0.66}, "shares_at_the_fermi_level_percent": {"Ce 4f": 39, "Al 3p": 25, "Ge 4p": 13, "Ce 5d": 10, "Pt 5d": 4, "Ge 4s": 1, "the rest": 9}, "states_at_the_fermi_level_per_eV_per_atom_of_its_element": {"Ce 5d": 0.2, "Ce 4f": 0.82, "Pt 5d": 0.077, "Al 3p": 0.13, "Ge 4s": 0.006, "Ge 4p": 0.13}}, "structure": {"cell": {"a": 4.187, "c": 31.951}, "sites": [["Ce", "3a", 0, 0, 0], ["Pt", "3b", 0, 0, 0.5], ["Al", "6c", 0, 0, 0.1904], ["Al", "6c", 0, 0, 0.4211], ["Ge", "6c", 0, 0, 0.2749]], "relaxed_in": "r²SCAN", "starting_structure": "a calculated one from the Open Quantum Materials Database"}, "ground_state": {"method": "r²SCAN", "program": "our DFT code", "energy_above_hull_meV_per_atom": 0, "magnetic_order": "antiferromagnetic", "kind_of_order_is_decided_in_this_method": false}, "notes_on_the_results": {"notes": ["Within 1.5 eV of the Fermi level the density of states, per eV and atom and averaged over about 0.1 eV, is highest (2.15) at the upper end of that range. Within 1.5 eV of the Fermi level it is lowest (0.20) at +0.10 eV.", "The remaining notes are on the crystal's structure and ground state.", "The magnetic order is undecided, since the lowest states are too close to rank with confidence."]}, "run_times": {"this_property": ["Our DFT code, r²SCAN single point with density of states, with its SCF unconverged (32 atoms, 100 k-points, 504-point k-mesh for the density of states, spin-polarised): 12 min on 16 vCPUs (AMD EPYC).", "Our DFT code, r²SCAN single point with density of states (32 atoms, 100 k-points, 504-point k-mesh for the density of states, spin-polarised): 50 min on 32 vCPUs (Intel Xeon).", "Together these used 30 vCPU-hours."]}}